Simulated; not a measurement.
{"formula": "AgCuS", "space_group": "Pnma", "property": "point defect", "of": {"defect": "interstitial S"}, "method": {"name": "DD-RSH-CAM supercell at one k-point, with the atoms held where r²SCAN left them after a search in PBEsol, and corrected for its size", "program": "VASP 6.6.1, with our DFT code for the band gap and the permittivities, and pydefect 0.10.1 for the correction"}, "notes": ["Charges from 0 to −2 were calculated, in a supercell of 48 atoms whose images lie 10.3 Å apart. There, at one mean-value k-point, away from Γ, VASP relaxed nine defect structures with PBEsol, and then, with r²SCAN, the best at each charge that the defect held. A relaxation stops, often at its first step in the second functional, once it is predicted to gain under 4 meV more in the first or 8 meV in the second, and that gain is counted. One that runs out of steps may have up to 50 meV left. The size correction (after Kumagai and Oba) uses a static permittivity of 12 to 22 by axis.", "Only its likeliest places were calculated, so a lower one may have been missed. Only the nearest neighbours are listed, so longer bonds may be left out.", "The remaining notes are on the crystal's structure and ground state.", "A measured crystal that otherwise matches it is reported with a distortion to a lower symmetry, which the calculated one lacks.", "r²SCAN puts Cu's and Ag's filled d levels too high, so such a compound's gap is typically 0.6 to 1.1 eV too narrow, and can close."], "caution": "Some of these results are doubtful; see the notes after them.", "structure": {"cell": {"a": 8.156, "b": 3.98, "c": 6.577}, "sites": [["Ag", "4c", 0.0127, 0.25, 0.1787], ["Cu", "4c", 0.24, 0.25, 0.8015], ["S", "4c", 0.2268, 0.25, 0.4519]], "relaxed_in": "r²SCAN", "starting_structure": "a measured one from the Crystallography Open Database"}, "values": {"host_band_gap_eV": 1.35, "stable_charges": [0], "further_charges_may_be_stable": true, "transition_levels": []}, "ground_state": {"method": "r²SCAN", "program": "our DFT code", "energy_above_hull_meV_per_atom": 17, "magnetic_order": "none"}, "notes_on_the_results": {"notes": ["VASP then ran DD-RSH-CAM on three of the defect's structures and on the perfect cell, with the atoms held. Those are the states that were stable in r²SCAN or might become so, and the hybrid hasn't tested any other charge. The valence-band top is the perfect cell's highest level, moved by r²SCAN's step from its k-point to the true top, and the gap of 1.3 eV is DD-RSH-CAM's by our DFT code. DD-RSH-CAM's share of exact exchange falls from 100% at short range to 10% at long range, which is the inverse of the crystal's electronic permittivity, and is half way between at 0.4 Å. In our tests DD-RSH-CAM gives Cu₂O its measured gap, but makes those of CuCl, CuBr and CuI 0.5 to 0.8 eV too wide.", "The study in r²SCAN has these doubts. At a charge of −1 the search missed a lower structure, that of the next charge, so its energy and levels aren't settled. That charge may be the lowest in mid-gap, so the energy there isn't settled. The hybrid ran only on its structures, so a level beside a charge of −1 isn't settled here either.", "The defect is neutral at every Fermi level, with no level found in the gap. No positive state was found to be stable in the gap. No negative state was found to be stable in the gap (though the crossing (0/−2) lies only 0.08 eV inside the conduction band).", "Counting from the valence-band top, the study from r²SCAN's energies, in HSE06's gap of 1.2 eV, has (0/−2) at 1.14 eV. That puts (0/−2) 0.08 eV below HSE06's conduction-band bottom. Not all of that study's levels are settled.", "At a charge of 0, it has 1 S at 2.13 Å, 1 Cu at 2.27 Å and 1 Ag at 2.49 Å, and one Ag atom has moved 1.6 Å away from it.", "At a charge of 0, DD-RSH-CAM leaves a force of 0.7 eV/Å, net of any in the perfect cell, on an atom, so that state might gain up to some tenths of an eV by relaxing.", "No run was made at a positive charge, since the search stops where PBEsol shows no level of the defect's own for more holes, so such a state isn't ruled out.", "The remaining notes are on the crystal's structure and ground state.", "The crystal's relaxation began in space group Pmc2_1 with 12 atoms in the primitive cell, and ended within 0.03 Å of the higher symmetry of space group Pnma."], "on_the_method": {"known_error": "This sort of defect wasn't checked systematically, but donors' levels deeper than 0.1 eV were 0.4 eV from measured ones on average, and anion vacancies' 0.2 eV."}}, "run_times": {"this_property": ["Our DFT code, r²SCAN DFPT permittivity and Born charges with their ground state (12 atoms, 200 k-points, further k-points of its own for the field's response): 77 s on 16 vCPUs (AMD EPYC).", "Our DFT code, RPA@r²SCAN dielectric matrix at one q-point with its ground state (12 atoms, 2 k-points, 891 empty bands, 150 eV screening cutoff): 15 s on 16 vCPUs (AMD EPYC).", "Our DFT code, DD-RSH-CAM single point (12 atoms, 72 k-points): 72 s on 16 vCPUs (AMD EPYC).", "Our DFT code, DD-RSH-CAM's screened stand-in single point with band energies (12 atoms, 72 k-points, bands at 2 k-points): 1.8 min on 16 vCPUs (AMD EPYC).", "Our DFT code, r²SCAN single point (12 atoms, 54 k-points): 10 s on 4 vCPUs (AMD EPYC).", "Our DFT code, HSE06 single point with band energies (12 atoms, 72 k-points, bands at 2 k-points): 2.3 min on 16 vCPUs (AMD EPYC).", "Our DFT code, r²SCAN single point with band energies (12 atoms, 108 k-points, bands at 4 k-points): 13 s on 4 vCPUs (AMD EPYC).", "Our DFT code, r²SCAN DFPT Γ-point phonons, permittivity and Born charges with their ground state (12 atoms, 200 k-points, further k-points of its own for the field's response): 2.1 min on 16 vCPUs (AMD EPYC).", "pydefect, finite-size charge corrections, 8 runs: 3 to 4 s each on 4 vCPUs (AMD EPYC), summing to 28 s.", "Its runs, timed or not, include those on the perfect crystal, and the semilocal search for the defect's structures."]}}